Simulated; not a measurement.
{"formula": "Bi4MgTe7", "space_group": "P-3m1", "property": "refractive index and optical absorption", "method": {"name": "r²SCAN+rVV10 by independent particles, moved to HSE06's gap, without excitons, local fields, phonons or spin–orbit coupling", "program": "dft", "known_error": "In our test on PbTe, whose gap spin–orbit coupling nearly closes, this method falsely made it a solar cell of 28% efficiency."}, "notes": ["Local fields would lower the index and the absorption most for light polarised perpendicular to its layers. In our tests on four layered semiconductors, that index less the one within the layers was 0.2 to 0.6 too high, so a large birefringence may be half the real one, and a small one many times too small or of the wrong sign. If p, d or f levels of Bi and Te form a band edge, spin–orbit coupling mixes them, which can brighten a weak or forbidden transition, though not one that parity forbids.", "The onsets share the error of HSE06's gap. In our tests on 56 compounds of Tl, Pb or Bi, HSE06 without spin–orbit coupling missed the measured gap by 0.5 eV on average, and was usually too wide.", "The remaining notes are on the crystal's structure and ground state.", "The ground state's two gaps alone don't show whether spin–orbit coupling has inverted the bands.", "Without spin–orbit coupling, the gap in r²SCAN+rVV10 of a compound of Pb, Bi or Po can be far wider than the real one, as it is in PbTe and Bi₂Te₃.", "With spin–orbit coupling a gap in r²SCAN+rVV10 is usually too narrow, unless the bands are inverted, so it needn't be nearer the real one than the gap without."], "caution": "Some of these results are doubtful; see the notes after them.", "structure": {"cell": {"a": 4.366, "c": 24.413}, "sites": [["Bi", "2d", "1/3", "2/3", 0.152], ["Bi", "2d", "1/3", "2/3", 0.416], ["Mg", "1a", 0, 0, 0], ["Te", "1b", 0, 0, 0.5], ["Te", "2c", 0, 0, 0.2219], ["Te", "2d", "1/3", "2/3", 0.6547], ["Te", "2d", "1/3", "2/3", 0.9342]], "relaxed_in": "r²SCAN+rVV10", "starting_structure": "a calculated one, made by putting other elements into a structure from the Materials Project or the Crystallography Open Database and relaxing it with the learned potential PET-OMat"}, "values": {"refractive_index_at_long_wavelengths": 4.48, "electronic_permittivity": 20.1, "refractive_index_at_589_nm": 6.47, "refractive_index_at_589_nm_by_polarisation": {"across c": 6.53, "along c": 6.36}, "birefringence_at_long_wavelengths": 0.141, "birefringence_at_589_nm": 0.17, "abbe_number": null, "onset_of_direct_absorption_at_1_per_μm_eV": 1.25, "onset_above_band_gap_eV": 0.26, "onset_of_direct_absorption_at_10_per_μm_eV": 1.58, "direct_absorption_at_589_nm_per_μm": 58, "efficiency_of_an_ideal_solar_cell_0.5_μm_thick_by_direct_absorption_percent": 25.4}, "ground_state": {"method": "r²SCAN+rVV10", "program": "dft", "energy_above_hull_meV_per_atom": 4, "magnetic_order": "none"}, "notes_on_the_results": {"notes": ["Spin–orbit coupling takes much of HSE06's gap, so this spectrum, which lacks it, may be far from the real one.", "Every transition is moved up by 0.16 eV, which makes the least direct gap 0.98 eV, as in HSE06. That is also its band gap.", "The transition across r²SCAN+rVV10's least direct gap, at Γ, is weak: its Kane energy 2|p|²/m is 0.50 eV, as a mean over polarisations (0.00 across c and 1.5 along c). The first transition at that point whose mean Kane energy is 1 eV or more lies 0.31 eV higher.", "The polarisations' onsets lie close together: their spread, from where one reaches 1 per μm to where all do, is 0.02 eV.", "Up to 8 eV, the mean ε₂, smoothed, has peaks of 46 at 2.6 eV and 5.3 at 7.3 eV.", "Light of 589 nm lies above the direct gap, so the index there is the real part of a complex one, which we haven't tested and which can change fast with the wavelength. The mean index doesn't rise from 656 nm to 486, where it is 6.49 and 5.56, so it has no Abbe number.", "Sunlight (AM1.5G) offers 49.3 mA/cm² above the band gap of 0.98 eV, of which a film 500 nm thick on a mirror, with no reflection at its front, absorbs 40.2. With only the radiative loss of a perfect absorber with that gap, a film's efficiency would be 25.4%.", "Spin–orbit coupling, which is left out, narrows the least direct gap by 0.91 eV, and may move the onsets by as much. A solar cell's efficiency could be far from this one.", "Spin–orbit coupling may invert these bands, which would make this spectrum's edge false."]}, "run_times": {"this_property": ["HSE06 single point with band energies (12 atoms, 36 k-points, bands at 3 k-points): 45 s on 16 vCPUs (Intel Xeon).", "r²SCAN+rVV10 single point with independent-particle optics, 2 runs (12 atoms, 144 k-points): 52 s (1 k-point for the optics, 21 empty bands) and 9.6 min (70 empty bands) on 4 vCPUs (AMD EPYC).", "Together these used 54 vCPU-minutes."]}}